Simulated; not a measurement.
{"formula": "Cs3PmTm2S6", "space_group": "C2/m", "property": "orbital make-up of the electronic states", "method": {"name": "r²SCAN+rVV10, with Löwdin's projections of the states", "program": "our DFT code", "known_error": "In our tests on 61 crystals, our DFT code and VASP agreed within 0.05 eV on a centre and 1 point on a share nine times in ten, but another choice of orbitals often changes a share by 10 to 60% of itself, and typically moves a centre by 0.1 eV, or by 0.3 for an early metal's d and 0.7 for a metal's p."}, "notes": ["Our DFT code projects the states on free atoms' orbitals, made orthogonal by Löwdin's method, and our own script averages over energy, so counts and shares are approximate.", "A shell's centre is the mean energy of the middle 80% of its filled states, over all its element's atoms, and its marks are the means around their 10% and 90% points. Its count includes its share of the bonds, so a formally empty shell has one too.", "Energies are from the valence-band top, and states are counted down to −17 eV. A shell may have gaps between its marks, so its centre is a mean and needn't be a level. Weight in a distant band can pull a mark far out, and the centre too.", "The shares of the highest filled and the lowest empty state are means over any states that are degenerate with them. Those within 0.3 eV can differ, since a flatter band nearby can outweigh that state.", "The rest of the states lies in shells that aren't named, such as most elements' outer s, or in no orbital, as between the atoms. Most metals' empty p shells aren't projected on, so their neighbours' counts and shares take in part of that weight.", "The empty d shell of Cs isn't projected on, so the other atoms' shares take in part of that weight.", "The d shells of Pm and Tm are wide enough to take in part of the neighbours' states, so their weight in the filled states can be too high.", "These states are calculated without spin–orbit coupling, which would split Cs 5p.", "The remaining notes are on the crystal's structure and ground state.", "Pm and Tm are calculated as trivalent, with their 4f electrons held in the core, so those moments and levels are left out. Their PAW files are pslibrary's, regenerated with an added f projector that was set by agreement with VASP.", "Tm's empty 4f level may really lie below the conduction band, and narrow the gap.", "The gap in r²SCAN+rVV10 is usually too narrow, unless a real 4f level lies inside it."], "structure": {"cell": {"a": 7.025, "b": 12.167, "c": 8.354, "beta": 106.29}, "sites": [["Cs", "2a", 0, 0, 0], ["Cs", "4g", 0, 0.3353, 0], ["Pm", "2d", 0, 0.5, 0.5], ["Tm", "4h", 0, 0.1668, 0.5], ["S", "4i", 0.2167, 0, 0.6821], ["S", "8j", 0.2331, 0.328, 0.6831]], "relaxed_in": "r²SCAN+rVV10", "starting_structure": "a calculated one from the Alexandria database"}, "values": {"filled_shells": {"Cs 5p": {"electrons_per_atom": 5.9, "centre_eV": -8.02, "lower_mark_eV": -8.7, "upper_mark_eV": -7.6}, "Pm 5d": {"electrons_per_atom": 1.8, "centre_eV": null, "lower_mark_eV": null, "upper_mark_eV": -1.0}, "Tm 5d": {"electrons_per_atom": 1.8, "centre_eV": null, "lower_mark_eV": null, "upper_mark_eV": -1.0}, "S 3p": {"electrons_per_atom": 4.9, "centre_eV": -1.39, "lower_mark_eV": -2.5, "upper_mark_eV": -0.4}}, "shares_within_0.3_eV_of_the_valence_band_top_percent": {"S 3p": 94, "Tm 5d": 1, "Pm 5d": 1, "the rest": 4}, "shares_within_0.3_eV_of_the_conduction_band_bottom_percent": {"Tm 5d": 32, "Pm 5d": 26, "S 3p": 6, "the rest": 36}, "shares_of_the_highest_filled_state_percent": {"S 3p": 98, "the rest": 2}, "shares_of_the_lowest_empty_state_percent": {"Tm 5d": 33, "Pm 5d": 25, "S 3p": 5, "the rest": 37}}, "ground_state": {"method": "r²SCAN+rVV10", "program": "our DFT code", "energy_above_hull_meV_per_atom": 7, "magnetic_order_without_4f_moments": "none"}, "notes_on_the_results": {"notes": ["Part of Pm 5d lies far down, among the s bands, which pull its lower mark down to −11.0 eV, and can pull its centre too, which comes out at −2.74 eV, so neither is given as a value.", "Part of Tm 5d lies far down, among the s bands, which pull its lower mark down to −11.2 eV, and can pull its centre too, which comes out at −2.96 eV, so neither is given as a value.", "The highest energy at which Cs 5p holds most of the states is −7.52 eV, and the next band begins 4.35 eV above that."]}, "run_times": {"this_property": ["Our DFT code, r²SCAN+rVV10 single point with density of states (12 atoms, 75 k-points, 700-point k-mesh for the density of states): 57 s on 16 vCPUs (Intel Xeon)."]}}